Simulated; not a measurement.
{"formula": "Nb5Pt4Cu", "space_group": "P4/mmm", "property": "orbital make-up of the electronic states", "method": {"name": "r²SCAN, with Löwdin's projections of the states", "program": "our DFT code", "known_error": "In our tests on 61 crystals, our DFT code and VASP agreed within 0.05 eV on a centre and 1 point on a share nine times in ten, but another choice of orbitals often changes a share by 10 to 60% of itself, and typically moves a centre by 0.1 eV, or by 0.3 for an early metal's d and 0.7 for a metal's p."}, "notes": ["Our DFT code projects the states on free atoms' orbitals, made orthogonal by Löwdin's method, and our own script averages over energy, so counts and shares are approximate.", "A shell's centre is the mean energy of the middle 80% of its filled states, over all its element's atoms, and its marks are the means around their 10% and 90% points. Its count includes its share of the bonds, so a formally empty shell has one too.", "Energies are from the Fermi level, and states are counted down to −12 eV, or −17 for Nb 4d. A shell may have gaps between its marks, so its centre is a mean and needn't be a level. Weight in a distant band can pull a mark far out, and the centre too.", "Densities of states are of both spins, and are converged to about 5%, except beside narrow peaks and in dips. Those at the Fermi level are averaged over about 0.1 eV, so beside a steep edge they take in its tail.", "The rest of the states lies in shells that aren't named, such as most elements' outer s, or in no orbital, as between the atoms. Most metals' empty p shells aren't projected on, so their neighbours' counts and shares take in part of that weight.", "These states are calculated without spin–orbit coupling, which would split Pt 5d."], "values": {"filled_shells": {"Nb 4d": {"electrons_per_atom": 4.3, "centre_eV": -2.46, "lower_mark_eV": -5.7, "upper_mark_eV": -0.4}, "Pt 5d": {"electrons_per_atom": 8.8, "centre_eV": -4.18, "lower_mark_eV": -5.9, "upper_mark_eV": -2.0}, "Cu 3d": {"electrons_per_atom": 9.6, "centre_eV": -3.45, "lower_mark_eV": -4.3, "upper_mark_eV": -2.3}}, "states_at_the_fermi_level_per_eV_per_atom": 0.6, "mean_states_per_eV_per_atom_in_ranges_from_the_fermi_level": {"−1.5 to 0 eV": 0.83, "−0.3 to 0 eV": 0.71, "0 to 0.3 eV": 0.6, "0 to 1.5 eV": 0.71}, "shares_at_the_fermi_level_percent": {"Nb 4d": 65, "Pt 5d": 20, "Cu 3d": 3, "the rest": 12}, "states_at_the_fermi_level_per_eV_per_atom_of_its_element": {"Nb 4d": 0.78, "Pt 5d": 0.3, "Cu 3d": 0.19}}, "structure": {"cell": {"a": 2.797, "c": 20.323}, "sites": [["Nb", "1a", 0, 0, 0], ["Nb", "2g", 0, 0, 0.2029], ["Nb", "2g", 0, 0, 0.4057], ["Pt", "2h", 0.5, 0.5, 0.1014], ["Pt", "2h", 0.5, 0.5, 0.3034], ["Cu", "1d", 0.5, 0.5, 0.5]], "relaxed_in": "r²SCAN", "starting_structure": "a calculated one from the Alexandria database"}, "ground_state": {"method": "r²SCAN", "program": "our DFT code", "energy_above_hull_meV_per_atom": 44, "magnetic_order": "none"}, "notes_on_the_results": {"notes": ["Within 1.5 eV of the Fermi level the density of states, per eV and atom and averaged over about 0.1 eV, is highest (1.11) at −1.40 eV. Within 1.5 eV of the Fermi level it is lowest (0.56) at +0.45 eV."]}, "run_times": {"this_property": ["Our DFT code, r²SCAN single point with density of states (10 atoms, 507 k-points, 2,116-point k-mesh for the density of states): 24 s on 16 vCPUs (AMD EPYC)."]}}